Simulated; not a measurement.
{"formula": "NiPu2O8", "space_group": "C2/m", "property": "magnetic ground state among collinear orders", "method": {"name": "r²SCAN", "program": "dft", "known_error": "On compounds of Ce, Yb and the actinides in our tests, it told rightly whether a magnet has a net moment or is an antiferromagnet in 29 of 41, and gave moments to 30 of 43 that have no magnetic order."}, "notes": ["The moments are spins alone, and a site's is that within a sphere whose radius is about 0.4 of its atom's shortest bond.", "A label such as O1 counts that element's sites, in the structure's order.", "The values with spin–orbit coupling rest on a further run, with no atom moved and the spins started along c. All the others leave it out. A small change in an actinide's spin doesn't show that the coupling matters little.", "A partly filled 5f shell has several states in r²SCAN, and a calculation can end in one that is up to 0.1 eV per atom above the lowest, with another gap and another ranking of the magnetic orders.", "The moments on plutonium are the spins alone, without the orbital moment, which opposes the spin and is usually as large or larger. The real moments on plutonium, and their order, may be quite different, or they may vanish.", "r²SCAN puts the filled 5f levels of plutonium too high and the empty ones too low, so the real gap may be much wider than r²SCAN's, as it was by 1.5 to 2 eV in our tests of three dioxides.", "With spin–orbit coupling a gap in r²SCAN is usually too narrow, so it needn't be nearer the real one than the gap without."], "caution": "Some of these results are doubtful; see the notes after them.", "values": {"magnetic_order": "ferromagnetic", "kind_of_order_is_decided_in_this_method": false, "net_moment_μB_per_formula_unit": 4.0, "magnetisation_T": 0.35, "site_moments_μB": {"Ni": 1.53, "Pu": 1.12, "O1": -0.06, "O2": -0.08, "O3": -0.05}, "with_spin_orbit": {"sizes_of_spin_moments_μB": {"Ni": 1.52, "Pu": 1.05}, "net_spin_moment_μB_per_formula_unit": 3.85}, "without_it_on_the_same_k_points": {"sizes_of_spin_moments_μB": {"Ni": 1.53, "Pu": 1.12}, "net_spin_moment_μB_per_formula_unit": 4.0}, "list_of_orders": [{"order": "spins opposed in none of the Pu–Pu pairs at 3.37 Å, none of the Ni–Pu pairs at 3.59 Å, none at 3.63 Å and all of the Pu–Pu pairs at 3.90 Å", "energy_meV_per_magnetic_atom": -0.2}, {"order": "parallel spins", "energy_meV_per_magnetic_atom": 0}, {"order": "spins opposed in half of the Pu–Pu pairs at 3.37 Å, none of the Ni–Pu pairs at 3.59 Å, 1/4 at 3.63 Å and none of the Pu–Pu pairs at 3.90 Å", "energy_meV_per_magnetic_atom": 4.7}, {"order": "spins opposed in none of the Pu–Pu pairs at 3.37 Å, all of the Ni–Pu pairs at 3.59 Å, none at 3.63 Å and all of the Pu–Pu pairs at 3.90 Å", "energy_meV_per_magnetic_atom": 18.0}, {"order": "Ni opposed to Pu (spins opposed in none of the Pu–Pu pairs at 3.37 Å, all of the Ni–Pu pairs at 3.59 Å, all at 3.63 Å and none of the Pu–Pu pairs at 3.90 Å) (0.9 μB on Pu)", "energy_meV_per_magnetic_atom": 40}]}, "structure": {"cell": {"a": 8.901, "b": 6.422, "c": 4.827, "beta": 102.6}, "sites": [["Ni", "2a", 0, 0, 0], ["Pu", "4i", 0.3445, 0, 0.7286], ["O", "4i", 0.1384, 0, 0.7393], ["O", "4i", 0.4361, 0, 0.2233], ["O", "8j", 0.1462, 0.2101, 0.2423]], "relaxed_in": "r²SCAN", "starting_structure": "a calculated one from the Alexandria database"}, "ground_state": {"method": "r²SCAN", "program": "dft", "energy_above_hull_meV_per_atom": 176}, "notes_on_the_results": {"notes": ["By their coarse meshes of k-points, the list's energies can be several meV off.", "The magnetic order is undecided, since the lowest states are too close to rank with confidence. One of them has opposed spins and no net moment, and the values are for another. The pairs that O bridges at over 140° are Ni–O–Pu at 3.59 Å (142°).", "No state is clearly lower than this one, of those found from 15 collinear starts. The list's distances and energies, per Ni or Pu atom, are from rougher runs with fewer k-points, on the structure relaxed from parallel spins. With the full k-points, and relaxed only where that promised a gain, the best other state lies 0.2 meV per Ni or Pu atom lower. That is so slight that parallel spins are shown by convention. The gap depends on the order: in r²SCAN and on the same k-points, another state, with opposed spins and no net moment, has a gap that is 0.26 eV wider. The list leaves out further states, from +8.6 up."]}}